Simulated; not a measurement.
{"formula": "Fe3Ni", "space_group": "Cmmm", "property": "magnetic ground state among collinear orders", "method": {"name": "r²SCAN", "program": "dft", "known_error": "On metals of V to Ni other than oxides and halides in our tests, it told rightly whether a magnet has a net moment or is an antiferromagnet in 82 of 96, made strong magnets' net moments 14% too large on average, and gave moments to 13 of 22 that have no magnetic order. Its competing phases and elements may have used any of our builds. Put on one zero, their energies agreed within 0.13 meV per atom in nine of ten, but about one magnetic run in fifty ended in another state."}, "notes": ["The moments are spins alone, and a site's is that within a sphere whose radius is about 0.4 of its atom's shortest bond.", "A label such as Fe1 counts that element's sites, in the structure's order.", "Moments that are too large can reverse the polarisation's sign, as they do in iron.", "r²SCAN puts the magnetic metals Cr, Fe and Co too low in energy beside many of their compounds, so one that has been made can seem unstable, most of all where that element is among its competing phases.", "In our tests r²SCAN made most magnetic metals' net moments too large, a few by over half. A weak moment can be several times too large, and even a large one may not be real."], "caution": "Some of these results are doubtful; see the notes after them.", "structure": {"cell": {"a": 3.021, "b": 3.912, "c": 7.776}, "sites": [["Fe", "2a", 0, 0, 0], ["Fe", "4l", 0, 0.5, 0.2563], ["Ni", "2d", 0, 0, 0.5]], "relaxed_in": "r²SCAN", "starting_structure": "a calculated one from the Materials Project"}, "values": {"magnetic_order": "ferromagnetic", "kind_of_order_is_decided_in_this_method": true, "net_moment_μB_per_formula_unit": 8.85, "magnetisation_T": 2.24, "site_moments_μB": {"Fe1": 2.8, "Fe2": 2.86, "Ni": 0.8}, "spin_polarisation_at_fermi_level_percent": -63, "list_of_orders": [{"order": "parallel spins", "energy_meV_per_magnetic_atom": 0}, {"order": "spins opposed in none of the Fe1–Fe1 pairs at 2.47 Å, none of the Fe1–Fe2 pairs at 2.50 Å and all of the Fe2–Fe2 pairs at 3.80 Å", "energy_meV_per_magnetic_atom": 46}, {"order": "spins opposed in none of the Fe1–Fe1 pairs at 2.47 Å, half of the Fe1–Fe2 pairs at 2.50 Å and none of the Fe2–Fe2 pairs at 3.80 Å", "energy_meV_per_magnetic_atom": 92}, {"order": "spins opposed in all of the Fe1–Fe1 pairs at 2.47 Å, none of the Fe1–Fe2 pairs at 2.50 Å and all of the Fe2–Fe2 pairs at 3.80 Å", "energy_meV_per_magnetic_atom": 315}]}, "ground_state": {"method": "r²SCAN", "program": "dft", "energy_above_hull_meV_per_atom": 38}, "notes_on_the_results": {"notes": ["By their coarse meshes of k-points, the list's energies can be several meV off.", "The polarisation is averaged over about 0.1 eV, and is negative since it favours the minority spin.", "Another structure of this formula, one built by analogy with a form of Fe₃Co, in space group P4/mmm, lies 13 meV per atom below the crystal.", "This is the lowest state found from 16 collinear starts. The list's distances and energies, per Fe or Ni atom, are from rougher runs with fewer k-points, on the structure relaxed from parallel spins. With the two compared states relaxed and with the full k-points, the best other state lies 42 meV per Fe or Ni atom higher. The list leaves out further states, from +156 up."]}}